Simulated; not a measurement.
{"formula": "K2MgF4", "space_group": "I4/mmm", "property": "Seebeck coefficient against doping and temperature", "of": {"carriers": "holes"}, "method": {"name": "Boltzmann equation at a constant relaxation time, on r²SCAN's bands with spin–orbit coupling", "program": "The DFT code and BoltzTraP2 26.3.1", "known_error": "In our only tests with gaps over 1 eV in r²SCAN, on three oxides and TiCoSb, whose gaps reach 2.2 eV, it fell short of all 14 measured coefficients, typically by a third."}, "notes": ["BoltzTraP2 interpolated the bands from 83 k-points that symmetry leaves distinct, and misses further points near the edges by about 2 meV.", "Each mass is that of one parabolic band with as many holes and the same conductivity or Seebeck coefficient.", "The values without an axis are for grains of all orientations side by side.", "While one sign of carrier conducts, the coefficient depends on how the relaxation time changes with energy, and not on its length. The second set of values has scattering in proportion to the density of states, which in doped crystals missed measurements by more, nearly always falling short, and sometimes had the wrong sign.", "Doping only moves the Fermi level in the static crystal's bands, which is crude at 10²¹ per cm³. Phonon drag and polarons are left out, and whether the crystal can be so doped or so heated isn't calculated.", "The remaining notes are on the crystal's structure and ground state.", "The gap of a halide in r²SCAN is typically 25 to 35% too narrow, by our tests."], "caution": "Some of these results are doubtful; see the notes after them.", "values": {"net_doping_per_cm3": [1e+18, 1e+19, 1e+20, 1e+21], "seebeck_coefficient_microvolt_per_K": {"300 K": [764, 566, 369, 187], "600 K": [888, 690, 492, 299], "900 K": [949, 751, 553, 357]}, "seebeck_coefficient_with_scattering_by_density_of_states_microvolt_per_K": {"300 K": [691, 493, 296, 109], "600 K": [814, 615, 418, 226], "900 K": [888, 690, 492, 298]}, "seebeck_coefficient_by_axis_microvolt_per_K": {"a": {"300 K": [786, 588, 391, 208], "600 K": [910, 712, 515, 321], "900 K": [967, 769, 571, 374]}, "c": {"300 K": [730, 532, 335, 149], "600 K": [829, 631, 433, 237], "900 K": [876, 678, 480, 282]}}, "conductivity_over_relaxation_time_1e18_per_ohm_m_s": {"300 K": [0.0028, 0.028, 0.28, 2.3], "600 K": [0.0015, 0.015, 0.15, 1.4], "900 K": [0.0012, 0.012, 0.12, 1.2]}, "conductivity_over_relaxation_time_by_axis_1e18_per_ohm_m_s": {"a": {"300 K": [0.0026, 0.026, 0.25, 2.2], "600 K": [0.0016, 0.016, 0.16, 1.6], "900 K": [0.0014, 0.014, 0.14, 1.4]}, "c": {"300 K": [0.0033, 0.033, 0.32, 2.4], "600 K": [0.0012, 0.012, 0.12, 1.1], "900 K": [0.00071, 0.0071, 0.071, 0.67]}}, "fermi_level_below_the_valence_band_top_eV": {"300 K": [-0.18, -0.12, -0.06, 0.01], "600 K": [-0.42, -0.3, -0.19, -0.06], "900 K": [-0.69, -0.51, -0.33, -0.15]}, "conductivity_mass_in_electron_masses": {"300 K": [10, 10, 10, 12], "600 K": [19, 19, 19, 20], "900 K": [24, 24, 24, 24]}, "seebeck_mass_in_electron_masses": {"300 K": [8.1, 8.1, 8.2, 8.6], "600 K": [11, 11, 11, 11], "900 K": [11, 11, 11, 11]}, "highest_power_factor_over_relaxation_time_1e10_W_per_m_K2_s": {"300 K": 8.0, "600 K": 12, "900 K": 15}, "doping_at_that_power_factor_per_cm3": {"300 K": 1e+21, "600 K": 1e+21, "900 K": 1e+21}, "seebeck_coefficient_at_that_power_factor_microvolt_per_K": {"300 K": 187, "600 K": 299, "900 K": 357}, "gap_of_these_bands_eV": 7.5}, "structure": {"cell": {"a": 3.959, "c": 13.126}, "sites": [["K", "4e", 0, 0, 0.3524], ["Mg", "2a", 0, 0, 0], ["F", "4c", 0, 0.5, 0], ["F", "4e", 0, 0, 0.1522]], "relaxed_in": "r²SCAN", "starting_structure": "a calculated one from the Materials Project"}, "ground_state": {"method": "r²SCAN", "program": "dft", "energy_above_hull_meV_per_atom": 0, "magnetic_order": "none"}, "notes_on_the_results": {"notes": ["The holes are so heavy that they may hop rather than move in bands, which the calculation assumes.", "The bands have a gap of 7.50 eV, against a gap of 7.50 eV without spin–orbit coupling.", "Within 0.3 eV of their top, the valence bands have maxima at the zone-boundary point k = (0.5, 0.5, 0) (2 valleys), at the zone-boundary point k = (0.5, 0.5, 0.5) (2 valleys, 0.07 eV lower), at Γ (one valley, 0.14 eV lower), at Γ (one valley, 0.17 eV lower) and further off at other points. Here k is in the reciprocal axes of the conventional cell. Valleys with a barrier of under 15 meV between them count as one.", "The highest power factor is sought among the dopings of 10¹⁷ to 10²¹ per cm³ that give the coefficient the carriers' own sign, and leave the Fermi level within 0.5 eV of the gap. At 300, 600 and 900 K it is still rising at one of those limits."]}, "run_times": {"this_property": ["r²SCAN+SOC single point with band energies, 2 runs (7 atoms, 100 k-points): 6 s (bands at 48 k-points) and 10 s (bands at 59 k-points) on 16 vCPUs (AMD EPYC).", "r²SCAN+SOC single point with band energies (7 atoms, 100 k-points, bands at 16 k-points): 9 s on 4 vCPUs (AMD EPYC).", "BoltzTraP2, band interpolation and Boltzmann transport (7 atoms, 10 bands, 83 irreducible k-points): 7 s on 4 vCPUs (Intel Xeon).", "BoltzTraP2, band interpolation and search for valleys (7 atoms, 10 bands, 83 irreducible k-points): 3 s on 4 vCPUs (Intel Xeon).", "Together these used 5.5 vCPU-minutes."]}}